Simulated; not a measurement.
{"formula": "Cr2TiO8", "space_group": "C2/c", "property": "dielectric response", "method": {"name": "r²SCAN perturbation theory for the field, and r²SCAN+rVV10 finite displacements for the vibrations, at 0 K", "program": "dft", "known_error": "In our tests against measurements, in r²SCAN, electronic permittivities under 5, in transition metals' compounds, were typically 10% off (4 crystals), and static ones under 20 were 4% off (85, mostly measured at room temperature)."}, "notes": ["The indices and the reflectance, at normal incidence, hold well below the gap and above the vibrations, and the polarisability is by Clausius and Mossotti's relation. A single permittivity is a mean over directions, and the single index and the reflectance follow from the mean electronic permittivity. The principal indices are listed lowest first, and the birefringence is their spread.", "Tensors have x along a and y in the plane of a and b, and a Born tensor is that of the atom at its site's listed position, with a row for each direction of the field. An element's sites are numbered in the structure's order.", "The listed frequencies are harmonic, at Γ and transverse, with each degenerate set given once. Stability away from Γ wasn't calculated.", "The remaining notes are on the crystal's structure and ground state.", "In a chromate or an alkali metal's vanadate, the gap in r²SCAN+rVV10 can be too wide, as four were by 15 to 23% in our tests."], "values": {"static_permittivity": 12.0, "electronic_permittivity": 3.97, "ionic_permittivity": 8.06, "refractive_index": 1.99, "principal_refractive_indices": [1.728, 1.899, 2.307], "birefringence": 0.579, "reflectance_below_the_gap": 0.11, "electronic_polarisability_Å3_per_formula_unit": 17.9, "static_permittivity_tensor": [[15.0, 0, -11.4], [0, 5.28, 0], [-11.4, 0, 15.8]], "electronic_permittivity_tensor": [[4.04, 0, -1.16], [0, 3.61, 0], [-1.16, 0, 4.27]], "born_charges_e": [{"site": "Cr", "mean": 3.56, "tensor": [[3.48, -0.06, -1.47], [0.27, 3.17, -0.13], [-1.24, 1.05, 4.03]]}, {"site": "Ti", "mean": 5.18, "tensor": [[5.71, 0, -2.6], [0, 4.24, 0], [-3.54, 0, 5.58]]}, {"site": "O1", "mean": -1.2, "tensor": [[-0.74, -0.4, 0.3], [-0.38, -0.72, 0.26], [0.06, 0.78, -2.15]]}, {"site": "O2", "mean": -2.51, "tensor": [[-3.84, -1.84, 1.93], [-1.3, -1.5, 0.78], [2.76, 1.37, -2.19]]}, {"site": "O3", "mean": -1.5, "tensor": [[-1.13, 1.09, 0.7], [0.48, -1.33, -0.63], [0.46, -1.12, -2.05]]}, {"site": "O4", "mean": -0.93, "tensor": [[-0.62, -0.54, -0.15], [-0.52, -1.74, -0.26], [-0.26, -0.54, -0.44]]}], "infrared_active_frequencies_cm-1": [77, 106, 109, 145, 187, 192, 209, 223, 268, 269, 277, 312, 328, 331, 362, 372, 396, 410, 423, 519, 537, 560, 754, 843, 844, 915, 943, 972, 1071, 1073], "permittivity_that_each_adds": [1.65, 0.02, 0.2, 0.01, 0.02, 0.23, 0.03, 1.68, 0.41, 0.0, 0.19, 0.11, 0.02, 0.0, 0.04, 0.0, 0.75, 0.01, 1.48, 0.06, 0.07, 0.13, 0.68, 0.02, 0.09, 0.04, 0.05, 0.01, 0.02, 0.05], "other_optical_frequencies_cm-1": [63, 77, 79, 94, 107, 140, 146, 170, 180, 196, 221, 243, 254, 270, 307, 309, 356, 366, 383, 400, 409, 450, 450, 544, 578, 771, 802, 859, 859, 943, 945, 1068, 1074], "highest_polar_longitudinal_frequency_cm-1": 1104}, "structure": {"cell": {"a": 13.243, "b": 6.523, "c": 9.57, "beta": 133.04}, "sites": [["Cr", "8f", 0.0881, 0.2486, 0.0346], ["Ti", "4e", 0, 1.02, 0.25], ["O", "8f", 0.0647, 0.2306, 0.6801], ["O", "8f", 0.0809, 0.2025, 0.2037], ["O", "8f", 0.1614, 0.056, 1.0136], ["O", "8f", 0.1547, 0.4627, 0.067]], "relaxed_in": "r²SCAN+rVV10", "starting_structure": "a calculated one from the Alexandria database"}, "ground_state": {"method": "r²SCAN+rVV10", "program": "dft", "energy_above_hull_meV_per_atom": 92, "magnetic_order": "none"}, "notes_on_the_results": {"notes": ["Of the 8.06 that the ions add to the mean permittivity, 1.68 comes from the vibration at 223 cm⁻¹ (kinetic energy 74% O and 25% Ti), 1.65 from that at 77 cm⁻¹ (44% O, 33% Cr and 23% Ti) and 1.48 from that at 423 cm⁻¹ (93% O). The polar vibrations' mean frequency, weighted by what each adds and taken over inverse squares, is 148 cm⁻¹.", "The lowest optical vibration's kinetic energy is 48% O, 36% Cr and 16% Ti, and the highest one's 71% O and 28% Cr.", "The structure's symmetry forbids piezoelectricity."]}, "run_times": {"this_property": ["r²SCAN+rVV10 finite-difference Γ-point phonons with their ground state (22 atoms, 48 k-points): 3.2 min on 16 vCPUs (Intel Xeon).", "r²SCAN DFPT permittivity and Born charges with their ground state (22 atoms, 48 k-points, further k-points of its own for the field's response): 24 s on 16 vCPUs (Intel Xeon).", "Together these used 58 vCPU-minutes."]}}